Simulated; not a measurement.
{"formula": "Sr2Ta5O9", "space_group": "P4/mmm", "property": "electric field gradients and quadrupole couplings", "method": {"name": "r²SCAN", "program": "dft", "known_error": "In our tests on 74 crystals, 83 quadrupole couplings of various elements lay typically 10% from the measured ones, and within 25% four times in five, though small ones can be far off."}, "notes": ["The gradients are for atoms at rest. Vzz is the tensor's principal value of largest size. A coupling is the size of eQVzz/h, for the isotope's tabulated quadrupole moment Q (Stone, IAEA, INDC(NDS)-0833, 2021). A site's number counts its element's sites in the structure's order.", "Spin–orbit coupling is left out, which can move the gradients at and beside Ta. In our tests it moved some heavy elements' by next to nothing, and Bi's in Bi₂Se₃ by over half."], "caution": "Some of these results are doubtful; see the notes after them.", "values": {"sites": {"Sr": {"Vzz_1e21_V_per_m2": -0.2, "asymmetry": 0.0, "isotope": "87Sr", "quadrupole_coupling_size_MHz": 1.46, "highest_NQR_line_MHz": 0.243}, "Ta1": {"Vzz_1e21_V_per_m2": -32.2, "asymmetry": 0.0, "isotope": "181Ta", "quadrupole_coupling_size_MHz": 2466, "highest_NQR_line_MHz": 528}, "Ta2": {"Vzz_1e21_V_per_m2": -51.3, "asymmetry": 0.13, "isotope": "181Ta", "quadrupole_coupling_size_MHz": 3929, "highest_NQR_line_MHz": 840}, "Ta3": {"Vzz_1e21_V_per_m2": -21.2, "asymmetry": 0.0, "isotope": "181Ta", "quadrupole_coupling_size_MHz": 1625, "highest_NQR_line_MHz": 348}, "O1": {"Vzz_1e21_V_per_m2": -0.99, "asymmetry": 0.0, "Vzz_axis": "along c", "isotope": "17O", "quadrupole_coupling_size_MHz": 0.614, "highest_NQR_line_MHz": 0.184}, "O2": {"Vzz_1e21_V_per_m2": 2.35, "asymmetry": 0.99, "isotope": "17O", "quadrupole_coupling_size_MHz": 1.46, "highest_NQR_line_MHz": 0.386}, "O3": {"Vzz_1e21_V_per_m2": 0.54, "asymmetry": 0.0, "Vzz_axis": "along c (towards a neighbouring Ta)", "isotope": "17O", "quadrupole_coupling_size_MHz": 0.332, "highest_NQR_line_MHz": 0.099}, "O4": {"Vzz_1e21_V_per_m2": 0.82, "asymmetry": 0.45, "Vzz_axis": "at right angles to c (towards a neighbouring Ta)", "isotope": "17O", "quadrupole_coupling_size_MHz": 0.508, "highest_NQR_line_MHz": 0.147}}}, "structure": {"cell": {"a": 4.143, "c": 12.004}, "sites": [["Sr", "2g", 0, 0, 0.1714], ["Ta", "1c", 0.5, 0.5, 0], ["Ta", "2e", 0, 0.5, 0.5], ["Ta", "2h", 0.5, 0.5, 0.3366], ["O", "1b", 0, 0, 0.5], ["O", "2f", 0, 0.5, 0], ["O", "2h", 0.5, 0.5, 0.1617], ["O", "4i", 0, 0.5, 0.321]], "relaxed_in": "r²SCAN", "starting_structure": "a calculated one from the Open Quantum Materials Database"}, "ground_state": {"method": "r²SCAN", "program": "dft", "energy_above_hull_meV_per_atom": 48, "magnetic_order": "none"}, "notes_on_the_results": {"notes": ["At O1, a coarser mesh of k-points changes the gradient by 7%.", "At O4, a coarser mesh of k-points changes the gradient by 10%.", "By Löwdin's projections, O1's p orbital along the axis of Vzz holds 1.68 electrons, and the two across it 1.63 each on average; O2's p orbital along the axis of Vzz holds 1.62 electrons, and the two across it 1.69 each on average; O4's p orbital along the axis of Vzz holds 1.63 electrons, and the two across it 1.67 each on average. These counts move charge from anions to cations, so they compare only between sites with like neighbours, and to about 0.03 electron. In our tests an imbalance of under 0.2 electron followed the gradient poorly.", "At Sr, Ta1, Ta2 and Ta3, a coarser mesh of k-points may change the gradient by up to a quarter, or by 0.04 × 10²¹ V/m² where it is small.", "Where the asymmetry is near 1, Vzz's sign and axis say little."]}, "run_times": {"this_property": ["r²SCAN single point with electric field gradients (16 atoms, 968 k-points): 9 s on 16 vCPUs (AMD EPYC).", "r²SCAN single point with electric field gradients (16 atoms, 432 k-points): 16 s on 4 vCPUs (AMD EPYC).", "r²SCAN single point (16 atoms, 432 k-points): 28 s on 4 vCPUs (AMD EPYC).", "Together these used 5.3 vCPU-minutes."]}}